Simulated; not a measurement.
{"formula": "Ag2InSiTe4", "space_group": "Fmm2", "property": "optical response and colour of a metal", "method": {"name": "r²SCAN+rVV10", "program": "dft", "known_error": "In our tests on 21 metals, its reflectance near 633 nm missed the measured one by 4 percentage points in the median, but by 19 to 28 in copper, TiN and AuAl₂, and in an earlier test by 38 in VN."}, "notes": ["The spectrum is that of independent particles, without local fields or spin–orbit coupling. The free electrons' damping isn't calculated, but taken as 0.1 eV. The transitions between bands are smeared by 0.1 eV, and their lifetimes, which would smooth peaks and dips, are left out.", "A reflectance is a flat surface's at normal incidence, and the colour is that of its mirror reflection in daylight. They and ε are means over polarisations. The film is free-standing and has that mean ε, and the sunlight is AM1.5G. The sphere is far smaller than the wavelength, and a value for a range is a mean over photon energy. The dip is the lowest clear local minimum from 390 to 750 nm, and its place is only rough.", "The lowest plasmon is taken as the first energy at which ε₁ rises through zero with an ε₂ under 2, or under 5 if that zero is sharp. The strongest peak of energy loss can lie far higher. Over 8 eV ε₁ often grazes zero, so the plasmon can be many eV wide, and another zero could have counted. Its energy hasn't been tested against measurement."], "caution": "Some of these results are doubtful; see the notes after them.", "structure": {"cell": {"a": 8.727, "b": 9.669, "c": 11.945}, "sites": [["Ag", "8b", 0.25, 0.25, 0], ["In", "4a", 0, 0, 0.2359], ["Si", "4a", 0, 0, 0.759], ["Te", "8c", 0, 0.2199, 0.6432], ["Te", "8d", 0.2317, 0, 0.8893]], "relaxed_in": "r²SCAN+rVV10", "starting_structure": "a calculated one from the Alexandria database"}, "values": {"unscreened_plasma_energy_of_free_electrons_eV": 2.8, "least_unscreened_plasma_energy_over_polarisations_eV": 1.03, "polarisation_of_plasmon_and_onset": "along b", "lowest_plasmon_eV": 13.64, "interband_onset_eV": 0.98, "reflectance_percent": {"450 nm": 31, "550 nm": 27, "633 nm": 26, "650 nm": 26}, "permittivity_at_633_nm": {"ε1": 7.6, "ε2": 3.8}, "dip_in_reflectance": {"wavelength_nm": 650, "reflectance_percent": 26}, "interband_ε2": {"0.5 eV": 0.03, "0.75 eV": 0.65, "1 eV": 1.4, "1.25 eV": 2.8, "1.5 eV": 4.1, "2 eV": 3.7, "3 eV": 7.0, "5 eV": 9.0}, "colour_CIELAB": {"L*": 59, "a*": 1, "b*": -6, "C*": 6}, "sunlight_absorbed_by_an_opaque_piece_percent": 67, "daylight_through_a_10_nm_film_percent": 60, "width_of_hyperbolic_range_eV": 0.78, "absorption_of_a_small_sphere_in_water_um2_per_um3": {"400 to 700 nm": 7.5, "700 to 1350 nm": 7.6}, "mean_interband_ε2_from_800_to_2500_nm": 1.8}, "ground_state": {"method": "r²SCAN+rVV10", "program": "dft", "energy_above_hull_meV_per_atom": 106, "magnetic_order": "none"}, "notes_on_the_results": {"notes": ["The free electrons' plasma energy is 2.80 eV (1.0 along a, 4.6 along b and 1.1 along c). The plasmon is given for light polarised along b, where the crystal conducts best. That polarisation's ε₁ first rises through zero at 1.32 eV, but with an ε₂ of 5.1 that is too damped to count as a plasmon. The lowest zero that is sharp, or has little loss, is the plasmon at 13.64 eV.", "Up to 8 eV, the mean ε₂ of the transitions between bands has a local peak of 14 at 3.9 eV. For light polarised along b, the ε₂ of the transitions between bands first reaches 1 at 0.98 eV. A clear window, in which it stays under 1 just above the plasmon, is looked for only where the plasmon lies under 5 eV.", "At 633 nm, depending on the polarisation, it reflects 27% along a, 21% along b and 29% along c, a contrast of 8 points.", "Between 0.5 and 5 eV, a small sphere of it in water absorbs with its most prominent peak at 1.13 eV, where its cross-section for each volume is 12 μm² per μm³ and ε is −3.8 + 3.7i for the polarisation that absorbs most. By 5 eV that cross-section has risen further, to 47. The sphere's plasmon needs ε₁ near −3.5 and a small ε₂.", "From 0.35 eV to 1.13 eV the crystal is hyperbolic: ε₁ is negative for one polarisation and positive for another, and in both larger in size than ε₂. The loss matters least at 0.71 eV, where ε is 9.5 + 1.2i along a, −30 + 6.1i along b and 8.3 + 0.77i along c. Its lower end is set by the positive ε₁, and just beyond it ε is 1.9 + 2.5i along a. Its upper end is set by the negative ε₁, and just beyond it ε is −3.5 + 3.8i along b.", "r²SCAN+rVV10 puts the filled d bands of Ag too high, so any transitions from them begin too low, in a true metal by some tenths of an eV. Its free electrons move almost only along one direction. Such a metal often opens a gap by a Peierls distortion, which needs a larger cell or less symmetry than the relaxation allows."]}, "run_times": {"this_property": ["r²SCAN+rVV10 single point with independent-particle optics (8 atoms, 245 k-points, 128 bands, k·p interpolation between the k-points): 2.1 min on 4 vCPUs (AMD EPYC)."]}}